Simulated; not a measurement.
{"formula": "CoSi2", "space_group": "Fm-3m", "property": "pair of antisites", "of": {"defect": "Co and Si on each other's sites", "charge": 0}, "method": {"name": "r²SCAN supercell, relaxed in a fixed cell", "program": "dft", "known_error": "It wasn't checked against measurement; in seven tests a larger cell changed it by up to 0.34 eV, and may change it by more where the two atoms aren't neighbours or leave their sites."}, "notes": ["Two nearby atoms of unlike elements, from among Co and Si, were exchanged in a supercell of 60 atoms that repeats every 9.9 Å, and all atoms were relaxed in the fixed cell."], "structure": {"cell": {"a": 5.315}, "sites": [["Co", "4a", 0, 0, 0], ["Si", "8c", 0.25, 0.25, 0.25]], "relaxed_in": "r²SCAN", "starting_structure": "a measured one from the Crystallography Open Database"}, "values": {"energy_to_exchange_two_nearby_atoms_eV": 2.63}, "ground_state": {"method": "r²SCAN", "program": "dft", "energy_above_hull_meV_per_atom": 0, "magnetic_order": "none"}, "notes_on_the_results": {"notes": ["The pair is Co–Si (2.30 Å), whose exchange takes 2.63 eV.", "The mean distance to the atoms that were nearest to each site goes from 2.30 to 2.41 Å with Si on Co's site and from 2.30 to 2.29 Å with Co on Si's site.", "The exchanged atoms' moments: Co +1.6 μB, against +0.0 on its own site. Each is counted in a sphere whose size follows the atom's shortest bond, so part of a change can come from that. It has a moment of 2.06 μB.", "A learned potential (PET-OMat) gave DFT its first guess, and found no other low minimum by pushing the atoms around this pair, leaving aside any in which it goes back."]}, "run_times": {"this_property": ["The learned potential PET-OMat, relaxations of a supercell with an antisite pair (60 atoms, 1 defect position): 34 s on 16 vCPUs (AMD EPYC).", "r²SCAN relaxation in a fixed cell, 3 runs (60 atoms, 3×3×3 k-mesh, 4 steps): from 2.4 min to 8.6 min (spin-polarised) on 16 vCPUs, summing to 19 min.", "r²SCAN single point (60 atoms, 3×3×3 k-mesh, spin-polarised): 3.6 min on 16 vCPUs (AMD EPYC).", "r²SCAN single point, 2 runs (3 atoms): 2 s (540 k-points) and 7 s (3,840 k-points) on 4 vCPUs (AMD EPYC).", "r²SCAN single point (60 atoms, 192 k-points, spin-polarised): 19 min on 32 vCPUs (AMD EPYC).", "Together these used 16 vCPU-hours.", "Its runs, timed or not, include those on the perfect crystal."]}}